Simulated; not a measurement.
{"formula": "Sn3TeSe8", "space_group": "R-3m", "property": "point defect", "of": {"defect": "Te on Sn's site"}, "method": {"name": "HSE06 supercell at one k-point, with the atoms held where r²SCAN+rVV10 left them after a search in PBEsol, and corrected for its size", "program": "VASP 6.6.1, with our DFT code for the band gap and the permittivities, and pydefect 0.10.1 for the correction", "known_error": "This sort of defect wasn't checked systematically, but donors' levels deeper than 0.1 eV were 0.3 eV from measured ones on average, and anion vacancies' 0.5 eV; those tests had no host whose gap r²SCAN closes."}, "notes": ["Only the nearest neighbours are listed, so longer bonds may be left out."], "caution": "Some of these results are doubtful; see the notes after them.", "values": {"host_band_gap_eV": 0.3, "stable_charges": [0], "further_charges_may_be_stable": true, "transition_levels": []}, "structure": {"cell": {"a": 7.705, "c": 18.905}, "sites": [["Sn", "9d", 0.5, 0, 0.5], ["Te", "3b", 0, 0, 0.5], ["Se", "6c", 0, 0, 0.2492], ["Se", "18h", 0.1618, 0.8382, 0.0815]], "relaxed_in": "r²SCAN+rVV10", "starting_structure": "a calculated one from the Alexandria database"}, "ground_state": {"method": "r²SCAN+rVV10", "program": "our DFT code", "energy_above_hull_meV_per_atom": 14, "magnetic_order": "none"}, "notes_on_the_results": {"notes": ["Charges from +2 to 0 were calculated, in a supercell of 48 atoms whose images lie 10.9 Å apart. There, at one mean-value k-point, away from Γ, VASP relaxed eleven defect structures with PBEsol, and then, with r²SCAN+rVV10, the best at each charge that the defect held. A relaxation stops, often at its first step in the second functional, once it is predicted to gain under 4 meV more in the first or 8 meV in the second, and that gain is counted. One that runs out of steps may have up to 50 meV left. The size correction (after Kumagai and Oba) uses a static permittivity of 7 to 35 by axis, from our DFT code's perturbation theory with r²SCAN. That functional gives this crystal next to no gap, so the permittivity is a rough one, from a coarse k-mesh that avoids the points of high symmetry. Of two sites it is on the one that is lowest at a charge of +2, by 0.13 eV in PBEsol. Its other charges were started only there, and on another site its levels may differ.", "VASP then ran HSE06 on one of the defect's structures and on the perfect cell, with the atoms held. Those are the states that were stable in r²SCAN or might become so, and the hybrid hasn't tested any other charge. The valence-band top is the perfect cell's highest level, moved by r²SCAN's step from its k-point to the true top, and the gap of 0.3 eV is HSE06's by our DFT code. Spin–orbit coupling is left out, and may narrow that gap by up to a few tenths of an eV.", "The defect is neutral at every Fermi level, with no level found in the gap. No positive state was found to be stable in the gap. No negative state was found to be stable in the gap.", "Counting from the valence-band top, the study from r²SCAN+rVV10's energies, in the same gap, has no level in the gap.", "At a charge of 0, it has 6 Se at 2.80 to 2.83 Å, where Sn had 6 Se at 2.72 Å.", "No run was made at a negative charge, since the search stops where PBEsol shows no level of the defect's own for more electrons, so such a state isn't ruled out.", "In r²SCAN+rVV10 the crystal's bands meet or nearly do, so its step to the valence-band top is rough.", "The remaining notes are on the crystal's structure and ground state.", "The crystal's relaxation began in space group C2/m with 12 atoms in the primitive cell, and ended within 0.03 Å of the higher symmetry of space group R-3m.", "The ground state's bands, in r²SCAN+rVV10, touch or overlap only slightly, and that functional can close a real gap."]}, "run_times": {"this_property": ["Our DFT code, r²SCAN single point, 2 runs (12 atoms): 13 s (3×3×3 k-mesh) and 33 s (5×5×5 k-mesh) on 4 vCPUs (Intel Xeon).", "Our DFT code, r²SCAN single point (12 atoms, 300 k-points): 24 s on 16 vCPUs (Intel Xeon).", "Our DFT code, r²SCAN single point with band energies, 3 runs (12 atoms, 5×5×5 k-mesh): from 11 s (bands at 30 k-points) to 26 s (bands at 240 k-points) on 16 vCPUs (Intel Xeon), summing to 50 s.", "Our DFT code, r²SCAN single point with band energies (12 atoms, 4×4×4 k-mesh, bands at 4 k-points): 20 s on 4 vCPUs (Intel Xeon).", "Our DFT code, HSE06 single point with band energies (12 atoms, 48 k-points, bands at 2 k-points): 3.5 min on 16 vCPUs (Intel Xeon).", "Our DFT code, r²SCAN DFPT permittivity and Born charges with their ground state (12 atoms, 3×3×3 k-mesh): 4.4 min on 16 vCPUs (Intel Xeon).", "Our DFT code, r²SCAN DFPT Γ-point phonons with their ground state (12 atoms, 3×3×3 k-mesh): 14 min on 16 vCPUs (Intel Xeon).", "pydefect, finite-size charge corrections, 6 runs: 2 to 3 s each on 4 vCPUs (Intel Xeon), summing to 15 s.", "Its runs, timed or not, include those on the perfect crystal, and the semilocal search for the defect's structures."]}}